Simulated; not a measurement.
{"formula": "CdIn2GeAs4", "space_group": "I-42m", "property": "point defect", "of": {"defect": "C on As's site"}, "method": {"name": "r²SCAN+rVV10 supercell at one k-point, searched from several starting structures in PBEsol, corrected for its size, and set against HSE06's band edges", "program": "VASP 6.6.1, with our DFT code for the band edges and the permittivity, and pydefect 0.10.1 for the correction", "known_error": "Twenty-four acceptors' levels were 0.26 eV from measured ones on average, and mostly too deep; formation energies were 0.5 eV off for Schottky and Frenkel pairs, nearly all in halides, and a like calculation of neutral oxygen vacancies was 0.8 eV off."}, "notes": ["Charges from +1 to −1 were calculated, in a supercell of 48 atoms whose images lie 11.2 Å apart. There, at one mean-value k-point, away from Γ, VASP relaxed eight defect structures with PBEsol, and then, with r²SCAN+rVV10, the best at each charge that the defect held. A relaxation stops, often at its first step in the second functional, once it is predicted to gain under 4 meV more in the first or 8 meV in the second, and that gain is counted. One that runs out of steps may have up to 50 meV left. The size correction (after Kumagai and Oba) uses a static permittivity of 15.4 to 15.5 by axis, from our DFT code's perturbation theory with r²SCAN. That functional gives this crystal a direct gap of only 0.16 eV, so the permittivity is a rough one, from a coarse k-mesh that avoids the points of high symmetry.", "Only the nearest neighbours are listed, so longer bonds may be left out."], "caution": "Some of these results are doubtful; see the notes after them.", "values": {"host_band_gap_eV": 0.47, "stable_charges": [0, -1], "transition_levels": [{"charges": "0/-1", "above_valence_band_eV": 0.02, "below_conduction_band_eV": 0.45, "kind": "shallow acceptor"}], "formation_energy_with_fermi_level_at_valence_band_top_eV": {"0": 3.07, "-1": 3.09}, "formation_energy_with_fermi_level_in_mid_gap_eV": 2.86, "growth_for_these_energies": {"favours_the_defect": "most", "chemical_potentials_from_elements_at_0_K_eV": {"C": 0.0, "As": -0.21}, "in_equilibrium_with": ["the phases into which the crystal would decompose, in its place", "elemental C", "elemental Ge", "solid InAs from the Materials Project", "solid Cd₃As₂ from the Materials Project"]}}, "structure": {"cell": {"a": 6.024, "c": 11.69}, "sites": [["Cd", "2a", 0, 0, 0], ["In", "4d", 0, 0.5, 0.25], ["Ge", "2b", 0, 0, 0.5], ["As", "8i", 0.235, 0.235, 0.3811]], "relaxed_in": "r²SCAN+rVV10", "starting_structure": "a calculated one from the Alexandria database"}, "ground_state": {"method": "r²SCAN+rVV10", "program": "our DFT code", "energy_above_hull_meV_per_atom": 6, "magnetic_order": "none"}, "notes_on_the_results": {"notes": ["Aligned by the mean electrostatic potential, HSE06's valence-band top lies 0.14 eV below r²SCAN+rVV10's, and its conduction-band bottom 0.18 eV above r²SCAN+rVV10's, whose gap is 0.14 eV with the supercell's settings. Unless it is said below, a deep level stays put while those edges move, so its depth changes by that edge's shift.", "The level (0/−1) is shallow: no deeper state of its hole was found by a search that began in PBEsol, and a hydrogen-like model with a calculated band mass of 0.37 free-electron masses binds it by roughly 0.021 eV.", "At a charge of −1, it has 1 Ge at 1.96 Å, 2 In at 2.24 Å and 1 Cd at 2.28 Å, where As had 1 Ge at 2.44 Å, 2 In at 2.63 Å and 1 Cd at 2.65 Å.", "These energies put the crystal 6 meV per atom above its competing phases of other formulas, which is within the functional's error, so it is taken as level with them, which narrows the chemical potentials' range or fixes them.", "With the Fermi level at the valence-band top, the formation energy is 4.74 eV at a charge of +1. By these runs that charge is never stable, and in a larger cell the defect may not keep it.", "The remaining notes are on the crystal's structure and ground state.", "In r²SCAN+rVV10, a gap as narrow as this crystal's is often half the real one, or less."]}, "run_times": {"this_property": ["Our DFT code, r²SCAN single point, 2 runs (8 atoms): 11 s (75 k-points) and 14 s (200 k-points) on 4 vCPUs (AMD EPYC).", "Our DFT code, r²SCAN single point with band energies, 5 runs (8 atoms, 5×5×5 k-mesh): from 8 s (bands at 4 k-points) to 22 s (bands at 70 k-points) on 4 vCPUs (AMD EPYC), summing to 64 s.", "Our DFT code, HSE06 single point (8 atoms, 75 k-points): 41 s on 16 vCPUs (AMD EPYC).", "Our DFT code, HSE06 single point with band energies (8 atoms, 75 k-points, bands at 3 k-points): 69 s on 16 vCPUs (AMD EPYC).", "Our DFT code, r²SCAN DFPT permittivity and Born charges with their ground state (8 atoms, 75 k-points): 11 min on 4 vCPUs (AMD EPYC).", "Our DFT code, r²SCAN DFPT Γ-point phonons with their ground state (8 atoms, 75 k-points): 10 min on 16 vCPUs (AMD EPYC).", "pydefect, finite-size charge corrections, 7 runs: 2 s each on 4 vCPUs, summing to 14 s.", "Its runs, timed or not, include those on the perfect crystal, and any on an element, but not those behind its hull of competing phases."]}}